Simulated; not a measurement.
{"formula": "SrRh2GaSn", "space_group": "P4/nmm", "property": "Bader charges", "method": {"name": "r²SCAN, with Bader's analysis of the density", "program": "our DFT code", "known_error": "In our tests on over 100 crystals, our DFT code's and VASP's mean charges of an element differed by 0.01 e in the median, and by about 0.3 e at most, in perchlorates, where our DFT code's match a calculation with all the electrons."}, "notes": ["Sites are numbered by element in the order of the structure's list, and are given only where an element's atoms differ by 0.05 e or more.", "A Bader charge is not an oxidation state: in a salt it's usually smaller, and in an alloy it also counts how the atoms share the space.", "Our own script averages the atoms' charges, and gives any maximum of the density on a bond between two like atoms of a non-metal or metalloid to those atoms.", "Electrons between the atoms, as in an electride, count as an atom's unless the density has a maximum there.", "The values leave out spin–orbit coupling."], "values": {"mean_charges_e": {"Sr": 1.41, "Rh": -0.94, "Ga": 0.28, "Sn": 0.19}, "charges_of_unlike_sites_e": {"Rh1": -0.79, "Rh2": -1.09}, "mean_basin_volumes_Å3": {"Sr": 18.3, "Rh": 23.1, "Ga": 16.3, "Sn": 22.2}}, "structure": {"origin_choice": 2, "cell": {"a": 4.47, "c": 10.32}, "sites": [["Sr", "2c", 0.25, 0.25, 0.2534], ["Rh", "2a", 0.75, 0.25, 0], ["Rh", "2c", 0.25, 0.25, 0.6066], ["Ga", "2b", 0.75, 0.25, 0.5], ["Sn", "2c", 0.25, 0.25, 0.8652]], "relaxed_in": "r²SCAN", "starting_structure": "a calculated one from the Open Quantum Materials Database"}, "ground_state": {"method": "r²SCAN", "program": "our DFT code", "energy_above_hull_meV_per_atom": 19, "magnetic_order": "none"}, "run_times": {"this_property": ["Our DFT code, r²SCAN single point with Bader charges (10 atoms, 432 k-points): 31 s on 4 vCPUs (AMD EPYC)."]}}